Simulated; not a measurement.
{"material": "amorphous SiO₂/largely crystalline HfO₂ with an oxide layer of 75% Ag and 25% B", "family": "dipole layers between amorphous silica and largely crystalline hafnia", "design": {"dopant": "B", "codopant": "Ag", "share": 75}, "added_cations_1e14_per_cm2": {"Ag": 5.44, "B": 1.81}, "method": "Learned potentials made this structure. NEP89 quenched the two films, and PET-MAD relaxed them, and then, with every mass set to 25 u, melted the middle of the stack at 5000 K, held it at 3200 K for 4.5 ps, cooled it to 1400 K in 9 ps and then to 100 K, and relaxed it. r²SCAN at 500 eV (PAW, Γ point, dipole correction) then relaxed it for up to 12 steps, towards 0.12 eV/Å. Atoms tagged 0 stayed where the potentials put them, and those tagged 2 moved as one body. The undoped stacks' and crystalline oxides' values were calculated beforehand in the DFT code, with the same PAW files. A threshold shift is the vacuum step of a blank, which is the same stack with a layer of HfO₂, less this stack's.", "check_against_measurements": "This method missed its check: for six elements, differences between mean shifts were 0.32 V off, where 0.25 was allowed and predicting no change gives 0.44. That supports a large change's direction, and not its size. The other quantities are unchecked. No measured shift was compared for Ag. No measured shift was compared for B.", "limits": "There is no silicon channel, gate metal or fixed charge, and the layer was put at the interface by hand. The potentials have no explicit long-range electrostatics. PET-MAD's energies favour large dipoles more than r²SCAN's do, so it probably exaggerates differences between layers. The slab's free faces can set its gap. The melt's height is fixed by an assumed volume for each oxide, which the added thickness mostly repeats.", "note": "This is one small glass. Its step scatters from glass to glass by 0.6 to 1.2 V, depending on the layer, so only the mean of many is a prediction. A state's shares are as the DFT code divides it among the atoms, and another division would give other shares.", "zero_of_the_shifts": "The blank only adds HfO₂ to HfO₂, which should shift nothing, yet its vacuum step lies 0.26 ± 0.05 V from that of the stack with no layer, for an unknown cause. So the zero of these shifts is unsure by about that much, and those from the blank were mostly more negative than the measured ones.", "threshold_shift_of_all_cells_V": {"mean": -0.777, "standard_error": 0.094, "cells": 124, "mean_from_the_stack_with_no_layer": -0.51}, "r2SCAN": {"vacuum_step_hafnia_less_silica_eV": -2.124, "slab_gap_eV": 2.023, "highest_filled_state_shares": {"O": 0.34, "Si": 0.02, "Hf": 0.0, "Ag": 0.62, "B": 0.01}, "lowest_empty_state_shares": {"O": 0.39, "Si": 0.01, "Hf": 0.08, "Ag": 0.51, "B": 0.01}, "threshold_shift_V": 1.376, "largest_force_left_eV_per_angstrom": 0.075, "dopants": {"Ag": {"effective_coordination_number": 2.75, "oxygen_bond_angstrom": 2.233, "share_of_its_oxygens_on_Si": 0.31, "share_of_its_oxygens_on_Hf": 0.69}, "B": {"effective_coordination_number": 2.5, "oxygen_bond_angstrom": 1.319, "share_of_its_oxygens_on_Si": 0.0, "share_of_its_oxygens_on_Hf": 0.6}}, "Si_O_Si_bridges": 46, "oxygens_on_one_Si": 4, "O_O_bonds": 0}, "structure_from_the_learned_potentials": {"cell_angstrom": [10.5, 10.5, 28.0], "elements": "O Si Si O Si Si O O O O O O O O Si Si O Si O O Si O Si O O O O O O O O O Si Si Si Si O Si O O O O O O O O O Si Si Si O O Si O Si Si Si O O Si O Si O O O O O O O O Si O O O O Hf O Hf Hf O O Hf O O Hf O O O O O O O O O Hf O O O O Hf Hf O Hf Hf Hf O O Hf O Hf O O Hf Hf Hf O Hf O Hf Hf O Hf O O O O O O O O O O O O Hf O O Hf O O Hf Hf O O O Ag Ag O O Ag O O Ag Ag Ag B O B", "tags": "00111101010010011110101010000111100000111001111110000100010111100000100121211221211121122222111212121221122221222221121211111112212111122221121211111111111111", "positions_angstrom": [[3.792, 8.636, 7.507], [7.759, 6.128, 5.774], [9.963, 0.994, 9.281], [5.4, 9.643, 12.105], [10.485, 8.703, 8.73], [1.941, 9.938, 10.491], [2.529, 9.743, 5.578], [4.073, 5.327, 9.742], [0.84, 8.974, 7.381], [9.649, 7.345, 8.818], [9.82, 1.981, 7.909], [0.315, 0.647, 5.889], [1.106, 8.679, 9.907], [5.934, 2.507, 5.483], [5.158, 8.145, 8.248], [5.918, 0.684, 11.796], [7.998, 3.518, 11.729], [3.146, 1.438, 8.846], [4.802, 1.756, 12.347], [5.305, 6.587, 7.866], [0.864, 1.97, 13.68], [7.894, 6.068, 7.385], [4.743, 5.475, 11.221], [7.062, 10.428, 5.438], [6.521, 3.163, 9.488], [6.581, 5.103, 5.326], [7.075, 1.338, 7.636], [5.059, 8.904, 5.2], [7.426, 7.683, 5.365], [4.967, 8.41, 9.823], [2.844, 9.068, 11.638], [6.153, 0.749, 10.196], [7.375, 4.218, 10.391], [0.003, 4.905, 5.913], [1.467, 10.311, 6.662], [2.9, 5.617, 5.707], [6.392, 8.9, 7.505], [5.436, 4.038, 5.791], [4.161, 4.348, 12.264], [4.455, 6.987, 11.884], [0.804, 0.675, 10.259], [0.161, 3.307, 5.759], [8.515, 2.015, 5.587], [6.34, 5.328, 10.995], [1.152, 0.408, 13.977], [8.95, 1.626, 10.355], [2.849, 2.867, 9.383], [8.617, 2.024, 11.89], [6.078, 1.696, 8.874], [7.073, 1.446, 6.017], [10.377, 5.223, 7.512], [4.625, 1.343, 8.215], [3.629, 8.592, 5.871], [8.569, 4.945, 9.56], [6.535, 8.962, 5.866], [9.963, 1.967, 6.289], [4.356, 5.309, 8.131], [2.225, 2.564, 12.921], [9.2, 5.596, 5.192], [3.838, 2.902, 13.02], [3.232, 0.202, 9.928], [4.404, 8.577, 11.344], [9.497, 9.991, 8.855], [1.372, 5.433, 5.239], [4.016, 4.548, 5.12], [2.956, 5.472, 7.332], [5.168, 4.098, 7.406], [2.117, 0.875, 7.736], [9.966, 2.08, 12.801], [3.246, 7.139, 5.299], [9.157, 5.873, 8.364], [7.407, 1.04, 12.454], [4.286, 7.439, 22.88], [6.012, 1.694, 17.038], [0.788, 10.254, 22.835], [5.864, 5.115, 18.709], [4.321, 9.162, 19.256], [0.788, 3.634, 21.345], [4.288, 8.885, 21.358], [0.737, 1.155, 18.816], [6.04, 5.049, 20.864], [0.119, 7.55, 16.626], [5.043, 7.178, 15.626], [5.937, 9.506, 17.187], [4.287, 3.633, 21.348], [9.324, 1.405, 17.088], [4.332, 3.881, 19.25], [6.04, 10.298, 20.874], [0.787, 4.999, 22.82], [7.786, 10.253, 22.835], [7.79, 5.0, 22.82], [2.538, 5.047, 20.864], [6.481, 7.1, 18.396], [4.206, 3.058, 14.63], [0.626, 2.473, 17.183], [7.785, 2.195, 22.876], [0.385, 5.677, 11.025], [7.785, 7.44, 22.879], [1.99, 0.893, 16.705], [6.037, 6.295, 22.45], [5.814, 0.236, 18.721], [4.286, 2.193, 22.878], [0.788, 8.887, 21.361], [9.718, 5.129, 18.751], [2.584, 4.818, 18.632], [2.538, 2.519, 21.063], [9.538, 7.772, 21.069], [7.788, 8.886, 21.359], [9.536, 10.299, 20.879], [4.619, 8.008, 17.409], [6.037, 7.772, 21.067], [2.537, 10.3, 20.876], [9.537, 6.294, 22.45], [9.536, 1.052, 22.459], [2.537, 6.295, 22.45], [9.274, 6.712, 15.547], [9.573, 10.461, 18.687], [0.788, 2.195, 22.875], [7.739, 2.662, 17.598], [6.037, 1.048, 22.457], [0.741, 9.132, 19.239], [2.245, 9.948, 15.313], [7.861, 8.924, 19.162], [3.996, 1.105, 18.415], [0.793, 3.821, 19.181], [7.689, 1.124, 18.978], [9.492, 3.894, 17.214], [9.537, 2.52, 21.065], [4.292, 10.251, 22.832], [6.453, 4.27, 17.065], [4.289, 4.999, 22.821], [4.057, 6.176, 18.198], [2.838, 8.968, 17.181], [0.924, 6.083, 17.929], [4.044, 1.89, 16.406], [9.538, 5.047, 20.863], [6.036, 2.52, 21.064], [7.786, 3.634, 21.346], [2.538, 7.773, 21.068], [2.575, 3.437, 17.176], [2.387, 10.292, 18.713], [2.537, 1.05, 22.458], [7.793, 4.037, 19.212], [0.788, 7.44, 22.879], [0.616, 2.752, 15.097], [1.408, 4.14, 10.016], [7.821, 9.629, 16.135], [4.011, 0.323, 15.215], [1.393, 8.109, 15.223], [7.185, 6.908, 15.448], [9.808, 9.314, 17.016], [1.366, 5.75, 13.342], [4.854, 5.053, 15.247], [10.256, 4.867, 14.852], [3.138, 6.93, 14.162], [7.729, 7.66, 18.615], [8.839, 6.898, 18.35], [0.893, 5.732, 12.172]]}, "structure_after_r2SCAN": {"cell_angstrom": [10.5, 10.5, 28.0], "elements": "O Si Si O Si Si O O O O O O O O Si Si O Si O O Si O Si O O O O O O O O O Si Si Si Si O Si O O O O O O O O O Si Si Si O O Si O Si Si Si O O Si O Si O O O O O O O O Si O O O O Hf O Hf Hf O O Hf O O Hf O O O O O O O O O Hf O O O O Hf Hf O Hf Hf Hf O O Hf O Hf O O Hf Hf Hf O Hf O Hf Hf O Hf O O O O O O O O O O O O Hf O O Hf O O Hf Hf O O O Ag Ag O O Ag O O Ag Ag Ag B O B", "tags": "00111101010010011110101010000111100000111001111110000100010111100000100121211221211121122222111212121221122221222221121211111112212111122221121211111111111111", "positions_angstrom": [[3.792, 8.636, 7.507], [7.759, 6.128, 5.774], [9.924, 0.986, 9.257], [5.419, 9.63, 12.08], [10.491, 8.701, 8.732], [1.901, 9.989, 10.526], [2.529, 9.743, 5.578], [4.024, 5.366, 9.713], [0.84, 8.974, 7.381], [9.65, 7.343, 8.823], [9.82, 1.981, 7.909], [0.315, 0.647, 5.889], [1.106, 8.717, 9.92], [5.934, 2.507, 5.483], [5.158, 8.145, 8.248], [5.924, 0.646, 11.693], [7.899, 3.522, 11.694], [3.142, 1.463, 8.833], [4.804, 1.766, 12.066], [5.305, 6.587, 7.866], [0.898, 1.922, 13.247], [7.894, 6.068, 7.385], [4.753, 5.536, 11.14], [7.062, 10.428, 5.438], [6.459, 3.154, 9.493], [6.581, 5.103, 5.326], [7.075, 1.338, 7.636], [5.059, 8.904, 5.2], [7.426, 7.683, 5.365], [4.948, 8.445, 9.81], [2.843, 9.113, 11.671], [6.222, 0.659, 10.112], [7.335, 4.234, 10.336], [0.003, 4.905, 5.913], [1.467, 10.311, 6.662], [2.9, 5.617, 5.707], [6.392, 8.9, 7.505], [5.436, 4.038, 5.791], [4.195, 4.37, 12.121], [4.448, 7.012, 11.834], [0.736, 0.699, 10.278], [0.161, 3.307, 5.759], [8.515, 2.015, 5.587], [6.347, 5.409, 10.891], [1.159, 0.337, 13.381], [8.832, 1.625, 10.244], [2.842, 2.908, 9.323], [8.532, 2.029, 11.769], [6.077, 1.679, 8.856], [7.073, 1.446, 6.017], [10.377, 5.223, 7.512], [4.625, 1.343, 8.215], [3.629, 8.592, 5.871], [8.571, 4.906, 9.532], [6.535, 8.962, 5.866], [9.963, 1.967, 6.289], [4.356, 5.309, 8.131], [2.223, 2.55, 12.492], [9.2, 5.596, 5.192], [3.81, 2.883, 12.704], [3.186, 0.27, 9.969], [4.391, 8.598, 11.324], [9.486, 9.978, 8.84], [1.372, 5.433, 5.239], [4.016, 4.548, 5.12], [2.956, 5.472, 7.332], [5.168, 4.098, 7.406], [2.117, 0.875, 7.736], [9.927, 2.142, 12.564], [3.246, 7.139, 5.299], [9.157, 5.873, 8.364], [7.383, 1.021, 12.412], [4.256, 7.28, 22.262], [5.983, 1.537, 16.506], [0.759, 10.094, 22.217], [5.842, 4.962, 18.095], [4.302, 8.977, 18.648], [0.758, 3.474, 20.727], [4.259, 8.726, 20.74], [0.713, 0.962, 18.258], [6.01, 4.889, 20.246], [-0.006, 7.414, 16.003], [5.076, 7.176, 14.984], [5.975, 9.356, 16.606], [4.258, 3.473, 20.73], [9.31, 1.251, 16.514], [4.306, 3.75, 18.642], [6.01, 10.139, 20.256], [0.757, 4.839, 22.202], [7.756, 10.093, 22.217], [7.76, 4.84, 22.202], [2.508, 4.888, 20.246], [6.461, 6.94, 17.783], [4.139, 2.979, 14.304], [0.626, 2.323, 16.694], [7.756, 2.035, 22.258], [0.366, 5.787, 10.901], [7.756, 7.28, 22.261], [1.956, 0.701, 16.143], [6.007, 6.135, 21.832], [5.811, 0.069, 18.127], [4.256, 2.034, 22.26], [0.758, 8.727, 20.743], [9.688, 4.99, 18.134], [2.558, 4.707, 18.021], [2.509, 2.359, 20.445], [9.508, 7.613, 20.451], [7.758, 8.726, 20.741], [9.507, 10.139, 20.261], [4.63, 7.878, 16.796], [6.007, 7.612, 20.45], [2.507, 10.14, 20.258], [9.507, 6.134, 21.832], [9.506, 0.892, 21.842], [2.508, 6.135, 21.832], [9.212, 6.576, 14.856], [9.523, 10.289, 18.067], [0.758, 2.036, 22.257], [7.725, 2.49, 17.016], [6.007, 0.888, 21.839], [0.715, 8.937, 18.609], [2.251, 9.815, 14.682], [7.832, 8.76, 18.557], [3.966, 0.921, 17.893], [0.756, 3.68, 18.579], [7.682, 0.97, 18.408], [9.459, 3.739, 16.634], [9.507, 2.36, 20.447], [4.262, 10.092, 22.214], [6.452, 4.108, 16.47], [4.259, 4.839, 22.203], [4.044, 6.021, 17.538], [2.858, 8.817, 16.541], [0.869, 5.922, 17.281], [4.001, 1.718, 15.914], [9.509, 4.888, 20.245], [6.006, 2.36, 20.446], [7.756, 3.475, 20.728], [2.508, 7.614, 20.45], [2.554, 3.26, 16.674], [2.359, 10.096, 18.09], [2.508, 0.89, 21.84], [7.76, 3.881, 18.611], [0.758, 7.28, 22.261], [0.708, 2.643, 14.682], [1.367, 4.215, 9.846], [7.744, 9.659, 15.238], [4.015, 0.2, 14.668], [1.256, 8.058, 14.645], [7.172, 6.893, 14.696], [9.646, 9.148, 16.418], [1.425, 5.511, 13.171], [5.044, 4.952, 14.771], [9.973, 4.588, 14.278], [3.078, 6.752, 14.004], [7.701, 7.508, 17.986], [8.81, 6.753, 17.694], [0.913, 5.665, 12.024]]}, "run_times": ["melt and quench of 2 cells with the learned potential PET-MAD, 64 runs (158 atoms): 3,214 to 6,331 s each on 4 vCPUs (AMD EPYC, Intel Xeon).", "r²SCAN relaxation, 126 runs (158 atoms): 135 to 856 s each on 16 vCPUs (AMD EPYC, Intel Xeon).", "HSE06 single point, 4 runs (158 atoms): 378 to 540 s each on 16 vCPUs (AMD EPYC)."]}